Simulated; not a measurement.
{"formula": "Cu2MnO5", "space_group": "C2/m", "property": "electric field gradients and quadrupole couplings", "method": {"name": "r²SCAN+U (U = 3 eV on Cu and 1.7 eV on Mn)", "program": "dft", "known_error": "In our tests on 74 crystals, none a known magnet or with a U, 83 quadrupole couplings lay typically 10% from the measured ones, but small ones can be far off, and in four salts with nearly degenerate d orbitals Fe's Mössbauer splittings were mostly 1.6 to 3 times too large."}, "notes": ["The gradients are for atoms at rest. Vzz is the tensor's principal value of largest size. A coupling is the size of eQVzz/h, for the isotope's tabulated quadrupole moment Q (Stone, IAEA, INDC(NDS)-0833, 2021). A site's number counts its element's sites in the structure's order.", "The gradients are those of the magnetic state, whose order, uneven filling of the orbitals or slight distortion can give a site a gradient or an asymmetry that the structure's symmetry forbids. Where it makes a site's atoms differ, the largest is given. An NQR line leaves out the hyperfine field of that order, which would split it.", "The remaining notes are on the crystal's structure and ground state.", "In our tests on ten oxides and oxychlorides of divalent Cu, the gap in r²SCAN with a U missed measured ones by 0.4 eV on average, and was from 1.0 too narrow to 0.4 too wide.", "r²SCAN+U can choose the wrong magnetic order, or give one to a crystal that really has none.", "Where Cu is beyond divalent, the gap and the moments can be false: r²SCAN with a U gave both to LaCuO₃, whose films are paramagnetic metals (Wang et al., arXiv:2504.07369, 2025)."], "caution": "Some of these results are doubtful; see the notes after them.", "values": {"sites": {"Cu1": {"Vzz_1e21_V_per_m2": -10.3, "asymmetry": 0.12, "Vzz_axis": "at 88° to its shortest bond (to O)", "isotope": "63Cu", "quadrupole_coupling_size_MHz": 54.9, "highest_NQR_line_MHz": 27.5}, "Cu2": {"Vzz_1e21_V_per_m2": 18.7, "asymmetry": 0.45, "Vzz_axis": "towards a neighbouring O", "isotope": "63Cu", "quadrupole_coupling_size_MHz": 99.4, "highest_NQR_line_MHz": 51.3}, "Mn": {"Vzz_1e21_V_per_m2": -6.12, "asymmetry": 0.23, "isotope": "55Mn", "quadrupole_coupling_size_MHz": 48.9, "highest_NQR_line_MHz": 14.5}, "O1": {"Vzz_1e21_V_per_m2": -1.45, "asymmetry": 0.73, "isotope": "17O", "quadrupole_coupling_size_MHz": 0.899, "highest_NQR_line_MHz": 0.249}, "O2": {"Vzz_1e21_V_per_m2": 6.53, "asymmetry": 0.99, "isotope": "17O", "quadrupole_coupling_size_MHz": 4.04, "highest_NQR_line_MHz": 1.07}, "O3": {"Vzz_1e21_V_per_m2": -5.41, "asymmetry": 0.54, "isotope": "17O", "quadrupole_coupling_size_MHz": 3.35, "highest_NQR_line_MHz": 0.955}, "O4": {"Vzz_1e21_V_per_m2": 7.13, "asymmetry": 0.33, "isotope": "17O", "quadrupole_coupling_size_MHz": 4.42, "highest_NQR_line_MHz": 1.3}}}, "structure": {"cell": {"a": 9.431, "b": 6.394, "c": 8.128, "beta": 123.41}, "sites": [["Cu", "4e", 0.25, 0.25, 0], ["Cu", "4i", 0.0609, 0, 0.2064], ["Mn", "4i", 0.3821, 0, 0.6854], ["O", "4i", 0.1593, 0, 0.0338], ["O", "4i", 0.2804, 0, 0.446], ["O", "4i", 0.2692, 0, 0.7766], ["O", "8j", 0.0115, 0.2913, 0.7753]], "relaxed_in": "r²SCAN+U (U = 3 eV on Cu and 1.7 eV on Mn)", "starting_structure": "a calculated one from the Open Quantum Materials Database"}, "ground_state": {"method": "r²SCAN+U", "program": "dft", "energy_above_hull_meV_per_atom": 192, "magnetic_order": "antiferromagnetic"}, "notes_on_the_results": {"notes": ["By Löwdin's projections, Cu1's d orbitals hold 9.25 electrons, and dxy + dx²−y² − (dxz + dyz)/2 − dz² is −0.58, with z along the axis of Vzz; Cu2's d orbitals hold 9.24 electrons, and dxy + dx²−y² − (dxz + dyz)/2 − dz² is +0.61, with z along the axis of Vzz. These counts move charge from anions to cations, so they compare only between sites with like neighbours, and to about 0.03 electron. A positive imbalance makes Vzz more positive, but uneven p orbitals, which aren't counted, often outweigh it.", "Where the asymmetry is near 1, Vzz's sign and axis say little.", "The remaining notes are on the crystal's structure and ground state.", "The electrons with a U may settle in several states, and this is the lowest that a search found in this cell."]}, "run_times": {"this_property": ["r²SCAN+U single point with electric field gradients (32 atoms, 96 k-points, spin-polarised): 91 s on 16 vCPUs (AMD EPYC).", "r²SCAN+U single point (32 atoms, 96 k-points, spin-polarised): 1.7 min on 16 vCPUs (AMD EPYC).", "Together these used 51 vCPU-minutes."]}}